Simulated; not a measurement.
{"material": "amorphous Hf₆₇Al₂₃La₅Si₅ oxide", "family": "amorphous high-κ oxides", "design": {"base": "Hf", "second": "Al", "second_percent": 23, "third": "Si", "third_percent": 5, "fourth": "La", "fourth_percent": 5, "nitrogen": 0}, "nominal_atomic_percent": {"Al": 8.04, "Hf": 23.43, "La": 1.75, "O": 65.03, "Si": 1.75}, "method": "One cell of this glass, which learned potentials quenched from the melt and DFT then relaxed. One cell's values scatter about the glass's. Springs kept the hot anions from pairing. So fast a quench leaves more disorder than a real glass has, and the composition may really crystallise or unmix. VASP then calculated the cells in r²SCAN+rVV10 at one k-point, without spin. A cell counts as relaxed if no force is over 0.15 eV/Å. A learned potential proposes how the ions follow a strain or a field, and directions in which it slides are pinned. That can leave one cell's modulus a fifth too high. The moduli are Voigt's averages, an upper bound. Neighbours are counted within 1.32 times the cation's usual distance to its three nearest anions, and their means are over the cations. The mean bond length averages each kind of bond's median. The formation energy is from the elements' crystals and molecules, whose runs had their own cutoff and k-meshes, with no correction. The electrons' responses are plain r²SCAN's. The spectrum is of independent electrons on a finer mesh, with the empty bands raised by HSE06's shift. Tauc's line is fitted where α is 30,000 to 200,000 per cm, and no gap is given where it ends well below the cells' lowest transitions. The index is at 633 nm, from ε∞ in a finite field, with that spectrum's dispersion.", "check_against_measurements": {"summary": "Against measurements on dense films and bulk glasses of oxides and oxynitrides, this method's mean error, and its root-mean-square error in a change, were: density 1% low and 5% (45 cases); Young's modulus 18% low and 21% (29 cases); index 1% high and 3% (34 cases); dielectric constant κ 3% low and 37% (76 cases); Tauc gap 13% low and 23% (31 cases, and 1 with no value). Over amorphous materials of all sorts, they were 1% high and 2% for 50 bond lengths, and 1% high and 13% for 53 coordination numbers. No formation energy or thermal conductivity was compared.", "properties": {"density": {"bar": "met", "least_change_taken_as_resolved": "12%"}, "Young's modulus": {"bar": "missed, with an error in a change of 21% (23% among films), against a bar of 11% and 64% for predicting no change", "least_change_taken_as_resolved": "26%"}, "refractive index": {"bar": "missed, with an error in a change of 4.1% among films, against a bar of 3.5% and 19% for predicting no change", "least_change_taken_as_resolved": "7%"}, "dielectric constant κ": {"bar": "missed, with an error in a change of 37% (45% among films), against a bar of 15% and 90% for predicting no change", "least_change_taken_as_resolved": "57%"}, "Tauc gap": {"bar": "missed, with an error in a change of 23%, against a bar of 9% and 39% for predicting no change", "least_change_taken_as_resolved": "26%"}, "mean bond length": {"bar": "missed, with an error in a change of 2.7% among films, against a bar of 2% and 22% for predicting no change", "least_change_taken_as_resolved": "4%"}, "mean coordination number": {"bar": "missed, with an error in a change of 13% (15% among films), against a bar of 10% and 69% for predicting no change", "least_change_taken_as_resolved": "17%"}}}, "atoms_in_the_cell": {"Al": 8, "Hf": 23, "La": 2, "O": 65, "Si": 2}, "density_g_per_cm3": 7.3, "youngs_modulus_gpa": 113.007, "mean_coordination": 5.686, "mean_bond_length_angstrom": 2.049, "formation_energy_ev_per_atom": -3.561, "static_dielectric_constant": 14.677, "refractive_index": 1.932, "tauc_gap_ev": 5.631, "bulk_modulus_gpa": 95.983, "shear_modulus_gpa": 43.339, "electronic_dielectric_constant": 3.64, "hse06_gap_between_levels_at_gamma_ev": 5.459, "failures": [], "structure_from_the_learned_potential": {"cubic_cell_side_angstrom": 10.914, "positions_angstrom": {"Al": [[1.011, 2.213, 0.645], [8.25, 9.76, 8.397], [3.042, 0.147, 1.829], [3.807, 8.37, 1.371], [6.178, 7.545, 3.506], [8.369, 9.475, 2.884], [8.584, 5.245, 5.738], [5.64, 0.24, 7.521]], "Hf": [[10.079, 8.427, 5.573], [7.519, 3.4, 0.223], [8.948, 9.024, 0.029], [0.759, 8.225, 9.1], [10.04, 1.377, 9.696], [4.356, 3.395, 10.701], [6.402, 0.683, 1.764], [10.504, 2.732, 6.256], [5.905, 7.383, 6.798], [5.089, 8.908, 9.553], [6.495, 6.255, 10.501], [2.961, 0.183, 9.665], [0.927, 10.899, 7.291], [0.733, 8.243, 2.094], [7.89, 0.03, 5.555], [3.429, 3.322, 3.682], [4.93, 10.025, 4.318], [1.954, 5.139, 1.353], [0.659, 5.766, 4.335], [9.669, 5.846, 0.595], [1.482, 4.544, 9.047], [6.681, 4.355, 3.092], [3.386, 2.684, 7.189]], "La": [[7.086, 3.478, 7.786], [9.804, 2.556, 2.943]], "O": [[4.905, 0.046, 9.151], [4.613, 0.364, 2.676], [7.046, 10.671, 3.616], [3.785, 4.207, 5.581], [5.057, 7.55, 0.288], [6.002, 8.435, 5.051], [3.359, 2.398, 9.315], [8.837, 4.332, 1.604], [0.865, 3.424, 1.862], [8.277, 5.106, 10.124], [5.346, 3.028, 3.574], [2.472, 7.147, 1.396], [3.257, 4.734, 7.87], [9.649, 8.599, 8.962], [2.996, 10.249, 4.842], [10.255, 1.163, 7.612], [7.446, 0.33, 7.618], [0.521, 8.978, 6.984], [9.898, 9.298, 1.895], [0.691, 2.758, 9.893], [8.948, 1.68, 5.253], [7.588, 10.1, 1.265], [0.073, 3.826, 4.627], [8.901, 10.728, 9.831], [2.756, 0.645, 7.568], [8.121, 7.231, 0.453], [0.113, 6.154, 2.273], [1.265, 3.201, 7.322], [4.844, 8.521, 2.819], [10.376, 1.378, 0.812], [5.772, 5.899, 3.718], [5.693, 6.941, 8.79], [0.783, 0.821, 5.369], [0.956, 6.402, 8.544], [8.218, 4.301, 4.324], [5.794, 0.235, 5.714], [8.388, 2.513, 9.571], [5.285, 2.102, 7.39], [1.735, 5.925, 5.955], [2.363, 5.08, 3.427], [7.168, 5.783, 6.608], [2.931, 4.875, 10.452], [0.828, 10.76, 9.325], [5.427, 9.233, 7.522], [4.153, 6.768, 6.342], [3.513, 3.624, 1.629], [2.24, 9.537, 2.109], [0.434, 5.166, 10.762], [2.754, 9.013, 9.226], [9.329, 9.877, 4.412], [7.607, 2.253, 2.059], [10.884, 7.882, 0.108], [5.924, 4.226, 9.679], [3.117, 1.934, 5.247], [2.203, 1.275, 3.086], [0.56, 7.937, 4.113], [7.819, 7.855, 3.131], [9.807, 6.449, 5.436], [6.201, 4.811, 1.107], [5.811, 2.014, 0.311], [2.418, 1.141, 0.511], [4.038, 9.969, 0.407], [9.245, 4.07, 6.929], [8.447, 9.161, 6.668], [7.115, 9.022, 9.62]], "Si": [[3.209, 5.498, 6.404], [2.229, 0.727, 4.617]]}}, "structure_relaxed_by_dft": {"cubic_cell_side_angstrom": 10.901, "positions_angstrom": {"Al": [[1.008, 2.209, 0.657], [8.228, 9.726, 8.387], [3.037, 0.154, 1.824], [3.8, 8.363, 1.377], [6.174, 7.534, 3.506], [8.362, 9.478, 2.878], [8.583, 5.24, 5.754], [5.626, 0.236, 7.509]], "Hf": [[10.07, 8.414, 5.55], [7.508, 3.398, 0.219], [8.933, 9.006, 0.028], [0.758, 8.215, 9.08], [10.035, 1.357, 9.685], [4.362, 3.416, 10.689], [6.382, 0.682, 1.76], [10.504, 2.727, 6.244], [5.916, 7.382, 6.798], [5.044, 8.89, 9.538], [6.492, 6.264, 10.474], [2.963, 0.216, 9.653], [0.935, 10.882, 7.283], [0.731, 8.235, 2.087], [7.876, 0.018, 5.55], [3.442, 3.335, 3.678], [4.917, 10.014, 4.313], [1.953, 5.134, 1.346], [0.659, 5.76, 4.327], [9.659, 5.842, 0.599], [1.476, 4.533, 9.036], [6.708, 4.349, 3.068], [3.384, 2.685, 7.173]], "La": [[7.102, 3.43, 7.765], [9.788, 2.532, 2.946]], "O": [[4.899, 0.048, 9.142], [4.596, 0.377, 2.679], [7.033, 10.663, 3.605], [3.786, 4.205, 5.576], [5.048, 7.546, 0.293], [6.0, 8.427, 5.047], [3.36, 2.403, 9.303], [8.78, 4.356, 1.643], [0.846, 3.433, 1.86], [8.279, 5.096, 10.125], [5.36, 3.03, 3.571], [2.47, 7.138, 1.393], [3.251, 4.73, 7.863], [9.635, 8.579, 8.949], [2.982, 10.241, 4.837], [10.25, 1.159, 7.609], [7.438, 0.318, 7.604], [0.511, 8.965, 6.971], [9.889, 9.292, 1.896], [0.695, 2.744, 9.891], [8.938, 1.675, 5.261], [7.587, 10.102, 1.257], [0.076, 3.814, 4.611], [8.885, 10.707, 9.812], [2.76, 0.653, 7.554], [8.11, 7.215, 0.475], [0.118, 6.15, 2.265], [1.269, 3.188, 7.317], [4.848, 8.518, 2.815], [10.37, 1.355, 0.823], [5.769, 5.885, 3.694], [5.648, 6.932, 8.776], [0.774, 0.834, 5.372], [0.949, 6.392, 8.533], [8.203, 4.282, 4.352], [5.782, 0.233, 5.703], [8.39, 2.505, 9.57], [5.281, 2.089, 7.373], [1.728, 5.91, 5.95], [2.359, 5.079, 3.421], [7.164, 5.774, 6.618], [2.927, 4.877, 10.433], [0.839, 10.745, 9.318], [5.424, 9.232, 7.514], [4.158, 6.77, 6.328], [3.508, 3.627, 1.626], [2.245, 9.523, 2.099], [0.426, 5.145, 10.74], [2.76, 9.002, 9.204], [9.324, 9.884, 4.404], [7.588, 2.257, 2.052], [10.872, 7.864, 0.105], [5.936, 4.224, 9.647], [3.103, 1.945, 5.229], [2.17, 1.266, 3.067], [0.562, 7.924, 4.102], [7.822, 7.856, 3.153], [9.796, 6.439, 5.427], [6.166, 4.805, 1.078], [5.795, 2.015, 0.311], [2.424, 1.155, 0.512], [4.032, 9.967, 0.406], [9.258, 4.068, 6.938], [8.435, 9.131, 6.656], [7.104, 8.972, 9.615]], "Si": [[3.21, 5.502, 6.399], [2.215, 0.735, 4.603]]}}, "run_times": ["melt and quench on the learned potential PET-MAD-S 1.6 (with VASP's single points, to correct its pressure), 6 runs (100 to 103 atoms): 6,506 to 8,833 s each on 4 vCPUs (AMD EPYC).", "r²SCAN+rVV10 relaxation in VASP, 6 runs (100 to 103 atoms): 323 to 444 s each on 16 vCPUs (AMD EPYC, Intel Xeon).", "r²SCAN response to a field in VASP, 4 runs (100 to 103 atoms): 1,089 to 2,849 s each on 16 vCPUs (AMD EPYC, Intel Xeon).", "r²SCAN+rVV10 force constants in VASP, 4 runs (100 to 103 atoms): 599 to 910 s each on 16 vCPUs (AMD EPYC).", "r²SCAN+rVV10 elastic constants in VASP, 6 runs (100 to 103 atoms): 1,225 to 1,561 s each on 16 vCPUs (AMD EPYC, Intel Xeon).", "HSE06 levels in VASP, 4 runs (100 to 103 atoms): 173 to 785 s each on 16 vCPUs (AMD EPYC, Intel Xeon).", "r²SCAN optical spectrum in VASP, 4 runs (100 to 103 atoms): 504 to 1,201 s each on 16 vCPUs (AMD EPYC, Intel Xeon)."]}